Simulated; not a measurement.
{"formula": "Ag3Se2", "space_group": "C2/m", "property": "optical response and colour of a metal", "method": {"name": "r²SCAN", "program": "dft", "known_error": "In our tests on 21 metals, its reflectance near 633 nm missed the measured one by 4 percentage points in the median, but by 19 to 28 in copper, TiN and AuAl₂, and in an earlier test by 38 in VN."}, "notes": ["The spectrum is that of independent particles, without local fields or spin–orbit coupling. The free electrons' damping isn't calculated, but taken as 0.1 eV. The transitions between bands are smeared by 0.1 eV, and their lifetimes, which would smooth peaks and dips, are left out.", "A reflectance is a flat surface's at normal incidence, and the colour is that of its mirror reflection in daylight. They and ε are means over polarisations. The film is free-standing and has that mean ε, and the sunlight is AM1.5G. The sphere is far smaller than the wavelength, and a value for a range is a mean over photon energy. The dip is the lowest clear local minimum from 390 to 750 nm, and its place is only rough.", "r²SCAN puts the filled d bands of Ag too high, so any transitions from them begin too low, in a true metal by some tenths of an eV.", "The lowest plasmon is taken as the first energy at which ε₁ rises through zero with an ε₂ under 2, or under 5 if that zero is sharp. The strongest peak of energy loss can lie far higher. Over 8 eV ε₁ often grazes zero, so the plasmon can be many eV wide, and another zero could have counted. Its energy hasn't been tested against measurement."], "values": {"unscreened_plasma_energy_of_free_electrons_eV": 2.95, "least_unscreened_plasma_energy_over_polarisations_eV": 2.75, "polarisation_of_plasmon_and_onset": "in the direction in which the crystal conducts best", "lowest_plasmon_eV": 14.03, "interband_onset_eV": null, "reflectance_percent": {"450 nm": 34, "550 nm": 33, "633 nm": 30, "650 nm": 29}, "permittivity_at_633_nm": {"ε1": 5.5, "ε2": 7.0}, "dip_in_reflectance": {"wavelength_nm": 740, "reflectance_percent": 25}, "interband_ε2": {"0.5 eV": 44, "0.75 eV": 29, "1 eV": 11, "1.25 eV": 6.2, "1.5 eV": 5.7, "2 eV": 7.0, "3 eV": 9.8, "5 eV": 5.1}, "colour_CIELAB": {"L*": 64, "a*": -1, "b*": -3, "C*": 3}, "sunlight_absorbed_by_an_opaque_piece_percent": 57, "daylight_through_a_10_nm_film_percent": 47, "width_of_hyperbolic_range_eV": 0.0, "absorption_of_a_small_sphere_in_water_um2_per_um3": {"400 to 700 nm": 15, "700 to 1350 nm": 14}, "mean_interband_ε2_from_800_to_2500_nm": 17}, "structure": {"cell": {"a": 13.874, "b": 4.065, "c": 9.481, "beta": 130.38}, "sites": [["Ag", "2a", 0, 0, 0], ["Ag", "2d", 0, 0.5, 0.5], ["Ag", "4i", 0.1101, 0, 0.8013], ["Ag", "4i", 0.1833, 0, 0.5544], ["Se", "4i", 0.2472, 0, 0.1848], ["Se", "4i", 0.438, 0, 0.7214]], "relaxed_in": "r²SCAN", "starting_structure": "a calculated one from the Alexandria database"}, "ground_state": {"method": "r²SCAN", "program": "dft", "energy_above_hull_meV_per_atom": 54, "magnetic_order": "none"}, "notes_on_the_results": {"notes": ["The free electrons' plasma energy is 2.95 eV (3.1 along b, 2.9 at 22° from a and 2.8 at 18° from c). The plasmon is given for light polarised in the direction in which the crystal conducts best. That polarisation's ε₁ first rises through zero at 1.48 eV, but with an ε₂ of 4.3 that is too damped to count as a plasmon. With such a loss a zero counts only if its width is under a fifth of its energy, and this one's width is 0.62 eV. The lowest zero that is sharp, or has little loss, is the plasmon at 14.03 eV.", "Up to 8 eV, the mean ε₂ of the transitions between bands has a local peak of 9.9 at 3.0 eV. For light polarised in the direction in which the crystal conducts best, the ε₂ of the transitions between bands is already over 1 at 0.3 eV, the lowest energy that is looked at, so no onset is given. A clear window, in which it stays under 1 just above the plasmon, is looked for only where the plasmon lies under 5 eV.", "At 633 nm, depending on the polarisation, the reflectance runs from 24 to 33%, a contrast of 9 points.", "Between 0.5 and 5 eV, a small sphere of it in water absorbs with its most prominent peak at 1.32 eV, where its cross-section for each volume is 23 μm² per μm³ and ε is −3.0 + 4.5i for the polarisation that absorbs most. By 5 eV that cross-section has risen further, to 56. The sphere's plasmon needs ε₁ near −3.5 and a small ε₂.", "From 4.48 eV to 4.69 eV, ε₁ is negative for one polarisation and positive for another, and that is the widest of several such stretches. But to count as hyperbolic it has to be larger in size than ε₂ in both, and no such range is 0.05 eV wide. Within that stretch it comes nearest at 4.60 eV, where ε is −0.15 + 6.9i at 54° from a and 1.4 + 5.3i along b."]}, "run_times": {"this_property": ["r²SCAN single point with independent-particle optics (10 atoms, 300 k-points, 149 bands, k·p interpolation between the k-points): 83 s on 16 vCPUs (Intel Xeon)."]}}